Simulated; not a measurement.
{"formula": "SrMg3Au2", "space_group": "P6/mmm", "property": "Bader charges", "method": {"name": "r²SCAN, with Bader's analysis of the density", "program": "our DFT code", "known_error": "In our tests on over 100 crystals, our DFT code's and VASP's mean charges of an element differed by 0.01 e in the median, and by about 0.3 e at most, in perchlorates, where our DFT code's match a calculation with all the electrons."}, "notes": ["A Bader charge is not an oxidation state: in a salt it's usually smaller, and in an alloy it also counts how the atoms share the space.", "Our own script averages the atoms' charges, and gives any maximum of the density on a bond between two like atoms of a non-metal or metalloid to those atoms.", "Electrons between the atoms, as in an electride, count as an atom's unless the density has a maximum there.", "The values leave out spin–orbit coupling."], "values": {"mean_charges_e": {"Sr": 1.38, "Mg": 1.3, "Au": -2.64}, "mean_basin_volumes_Å3": {"Sr": 20.7, "Mg": 9.9, "Au": 44.3}}, "structure": {"cell": {"a": 10.429, "c": 4.427}, "sites": [["Sr", "1a", 0, 0, 0], ["Sr", "2d", "1/3", "2/3", 0.5], ["Mg", "3f", 0.5, 0, 0], ["Mg", "6k", 0.2956, 0, 0.5], ["Au", "6l", 0.1908, 0.3816, 0]], "relaxed_in": "r²SCAN", "starting_structure": "a calculated one from the Alexandria database"}, "ground_state": {"method": "r²SCAN", "program": "our DFT code", "energy_above_hull_meV_per_atom": 17, "magnetic_order": "none"}, "run_times": {"this_property": ["Our DFT code, r²SCAN single point with Bader charges (18 atoms, 300 k-points): 18 s on 16 vCPUs (AMD EPYC)."]}}